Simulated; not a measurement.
{"formula": "CrHfF6", "space_group": "I4/mmm", "property": "dielectric response", "method": {"name": "r²SCAN+U (U = 1 eV on Cr) finite displacements for the vibrations and the Born charges, by forces and Berry phases, and HSE06 perturbation theory for the electronic permittivity, at 0 K, in its magnetic order and averaged over that order's domains", "program": "dft", "known_error": "In our tests of this method on magnetic insulators in which HSE06 gave a value, most of them with a U, the electronic permittivity was typically 5% from the measured one (12 crystals, whose mean errors reached 10%), and the static one typically 7% (15, many measured at room temperature, whose mean errors reached 21%)."}, "notes": ["Perturbation theory here doesn't take r²SCAN with spin, so the electronic permittivity is HSE06's, on the same structure.", "The indices and the reflectance, at normal incidence, hold well below the gap and above the vibrations, and the polarisability is by Clausius and Mossotti's relation. A single permittivity is a mean over directions, and the single index and the reflectance follow from the mean electronic permittivity. The principal indices are listed lowest first, and the birefringence is their spread.", "Tensors have x along a and y in the plane of a and b, and a Born tensor is that of the atom at its site's listed position, with a row for each direction of the field. An element's sites are numbered in the structure's order.", "The listed frequencies are harmonic, at Γ and transverse, with each degenerate set given once, and a negative one is imaginary. Stability away from Γ wasn't calculated.", "The values leave out spin–orbit coupling.", "The remaining notes are on the crystal's structure and ground state.", "In our tests on five chlorides and bromides, the gap in r²SCAN with a U was up to 1.5 eV too narrow. We have tested no fluoride, whose gap may be several eV too narrow.", "r²SCAN+U can choose the wrong magnetic order, or give one to a crystal that really has none."], "caution": "Some of these results are doubtful; see the notes after them.", "values": {"static_permittivity": 5.39, "electronic_permittivity": 2.01, "ionic_permittivity": 3.38, "refractive_index": 1.42, "principal_refractive_indices": [1.416, 1.416, 1.417], "birefringence": 0.001, "reflectance_below_the_gap": 0.03, "electronic_polarisability_Å3_per_formula_unit": 8.3, "static_permittivity_tensor": [[5.43, 0, 0], [0, 5.43, 0], [0, 0, 5.31]], "electronic_permittivity_tensor": [[2.01, 0, 0], [0, 2.01, 0], [0, 0, 2.01]], "born_charges_e": [{"site": "Cr", "mean": 2.44, "tensor": [[2.55, 0, 0], [0, 2.55, 0], [0, 0, 2.24]]}, {"site": "Hf", "mean": 4.69, "tensor": [[4.7, 0, 0], [0, 4.7, 0], [0, 0, 4.66]]}, {"site": "F1", "mean": -1.2, "tensor": [[-0.63, 0, 0], [0, -0.63, 0], [0, 0, -2.33]]}, {"site": "F2", "mean": -1.19, "tensor": [[-1.5, -0.92, 0], [-0.92, -1.5, 0], [0, 0, -0.56]]}], "infrared_active_frequencies_cm-1": [108, 181, 186, 199, 299, 491, 517], "permittivity_that_each_adds": [0.68, 0.55, 0.91, 0.24, 0.01, 0.31, 0.69], "other_optical_frequencies_cm-1": [-27, -20, 149, 226, 247, 467, 512, 662], "highest_polar_longitudinal_frequency_cm-1": 645}, "structure": {"cell": {"a": 5.682, "c": 8.57}, "sites": [["Cr", "2a", 0, 0, 0], ["Hf", "2b", 0, 0, 0.5], ["F", "4e", 0, 0, 0.2693], ["F", "8h", 0.2495, 0.2495, 0]], "relaxed_in": "r²SCAN+U (U = 1 eV on Cr)", "starting_structure": "a calculated one, made by putting other elements into a structure from the Materials Project or the Crystallography Open Database and relaxing it with the learned potential PET-OMat"}, "ground_state": {"method": "r²SCAN+U", "program": "dft", "energy_above_hull_meV_per_atom": 34, "magnetic_order": "antiferromagnetic"}, "notes_on_the_results": {"notes": ["Of the 3.38 that the ions add to the mean permittivity, 0.91 comes from the vibration at 186 cm⁻¹ (kinetic energy 79% F and 20% Hf), 0.69 from that at 517 cm⁻¹ (88% F) and 0.68 from that at 108 cm⁻¹ (96% F).", "The lowest optical vibration's kinetic energy is 100% F, and the highest one's 100% F.", "The lowest frequency is too near zero to tell whether the crystal would distort, since for such a vibration a real one under 29 cm⁻¹ can't be told from an imaginary one.", "By site, the lowest vibration's kinetic energy is 100% F2.", "The structure's symmetry forbids piezoelectricity.", "For comparison, the crystal was relaxed again and calculated wholly in PBEsol, with a U of 2.8 eV on Cr. Its volume there is 0.2% larger. Its gap on the k-mesh is then 2.11 eV. That gives a mean electronic permittivity of 2.21 and a static one of 5.74, with the lowest vibration at 10 cm⁻¹. That relaxation, and any run in PBEsol with phonons or Berry phases, count in this record's times, but not in its values.", "The remaining notes are on the crystal's structure and ground state.", "The lowest calculated mixture of competing phases rests on the fitted energy of Cr, with which that metal's compounds are usually off by 0.1 eV for each of its atoms, and seldom by over 0.3. Alloys and other metal-rich compounds of Cr are left out in r²SCAN+U, and one of them might lower the mixture."]}, "run_times": {"this_property": ["r²SCAN+U finite-difference Γ-point phonons with their ground state (16 atoms, 72 k-points, spin-polarised): 2.3 min on 16 vCPUs (AMD EPYC).", "r²SCAN+U single point with Berry-phase polarisation, 9 runs (16 atoms, 100 k-points, spin-polarised): 24 to 84 s each on 4 vCPUs (AMD EPYC), summing to 9.1 min.", "r²SCAN+U single point with Berry-phase polarisation, 5 runs (16 atoms, 100 k-points, spin-polarised): 14 to 30 s each on 16 vCPUs (AMD EPYC), summing to 1.8 min.", "HSE06 single point (16 atoms, 16 k-points, spin-polarised): 95 s on 16 vCPUs (AMD EPYC).", "HSE06 DFPT permittivity and Born charges with their ground state (16 atoms, 16 k-points, further k-points of its own for the field's response, spin-polarised): 2.1 min on 32 vCPUs (AMD EPYC).", "PBEsol+U single point, 5 runs (16 atoms, spin-polarised): from 10 s (32 k-points, light settings) to 30 s (150 k-points) on 4 vCPUs (AMD EPYC), summing to 77 s.", "PBEsol+U search for the lowest filling of the orbitals, 2 runs (16 atoms, 8 k-points, spin-polarised, light settings): 4 to 10 s each on 4 vCPUs (AMD EPYC).", "PBEsol+U relaxation (16 atoms, 32 k-points, spin-polarised, 6 steps): 26 s on 4 vCPUs (AMD EPYC).", "PBEsol+U single point with band energies, 2 runs (16 atoms, 150 k-points, spin-polarised): 11 s (bands at 25 k-points) and 19 s (bands at 59 k-points) on 16 vCPUs (AMD EPYC).", "PBEsol+U DFPT Γ-point phonons, permittivity and Born charges with their ground state (16 atoms, 72 k-points, further k-points of its own for the field's response, spin-polarised): 70 s on 16 vCPUs (AMD EPYC).", "Together these used 3.8 vCPU-hours."]}}